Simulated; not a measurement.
{"material": "amorphous Al₅₄B₄₆ oxide", "nominal_atomic_percent": {"Al": 21.6, "B": 18.4, "O": 60.0}, "how_its_cells_were_made": "The learned potential PET-MAD-S 1.6 cooled 6 melts of about 100 atoms (starting temperature 3200 to 3500 K) at 89 to 97 K/ps, with its pressure corrected to DFT's, to 45% of their starting temperature, and then to 300 K in a few ps. VASP, in r²SCAN+rVV10 without spin, then relaxed each glass's atoms and volume at 0 K. Springs kept the hot anions from pairing. So fast a quench leaves more disorder than a real glass has, and the composition may really crystallise or unmix.", "cell": "Number 1 of 6. One cell's values scatter about the glass's.", "atoms_in_the_cell": {"Al": 22, "B": 18, "O": 60}, "structure": {"method": "A learned potential's quench, last relaxed in r²SCAN+rVV10 by our DFT code.", "cubic_cell_side_angstrom": 10.65, "positions_angstrom": {"Al": [[6.31, 6.44, 3.95], [10.24, 3.04, 5.1], [2.89, 0.23, 2.71], [0.53, 0.8, 7.17], [3.52, 7.65, 3.61], [3.2, 8.85, 0.94], [5.19, 5.17, 7.27], [6.63, 9.1, 3.92], [7.3, 0.43, 1.31], [4.9, 3.9, 5.1], [6.3, 2.24, 7.52], [7.35, 3.09, 3.42], [2.31, 5.51, 5.31], [6.36, 8.25, 1.05], [4.03, 2.97, 9.49], [9.15, 3.26, 8.14], [8.97, 5.49, 10.3], [8.47, 8.13, 5.71], [0.68, 3.04, 9.37], [2.02, 1.33, 0.42], [2.66, 5.31, 8.23], [5.09, 2.41, 2.03]], "B": [[8.79, 8.01, 10.07], [7.44, 6.87, 8.11], [6.99, 0.16, 5.6], [1.95, 6.64, 10.53], [2.78, 1.01, 5.57], [0.6, 4.49, 6.77], [5.52, 1.3, 10.07], [10.21, 0.77, 0.82], [7.16, 5.48, 1.84], [0.52, 0.81, 4.32], [10.3, 7.29, 1.64], [5.03, 1.25, 4.32], [10.44, 8.84, 8.43], [3.85, 4.9, 2.88], [0.14, 7.1, 6.75], [10.58, 9.72, 2.53], [0.97, 5.24, 1.69], [1.24, 2.74, 2.66]], "O": [[2.35, 7.08, 4.69], [10.14, 8.46, 2.31], [0.4, 10.49, 1.45], [9.68, 7.0, 0.43], [5.74, 5.44, 5.31], [5.12, 1.67, 8.78], [2.23, 1.06, 6.78], [2.37, 2.5, 9.81], [9.86, 4.04, 6.7], [4.77, 8.39, 0.54], [4.16, 4.53, 8.86], [3.44, 4.43, 4.19], [5.23, 7.98, 4.02], [10.56, 10.32, 3.75], [6.84, 2.03, 2.07], [8.92, 0.77, 0.99], [8.4, 6.74, 9.17], [2.04, 0.58, 4.4], [7.51, 3.07, 8.36], [1.05, 4.04, 2.36], [10.1, 7.59, 5.73], [0.12, 7.57, 8.02], [7.68, 8.48, 0.02], [10.56, 1.25, 5.56], [10.43, 1.99, 8.23], [2.39, 6.62, 9.27], [0.31, 1.72, 0.13], [0.28, 9.9, 7.77], [6.39, 0.42, 10.46], [1.16, 3.98, 5.49], [7.68, 7.81, 7.19], [5.72, 2.62, 4.18], [6.97, 4.8, 3.05], [4.46, 1.02, 2.99], [9.86, 4.14, 9.59], [1.88, 7.77, 0.62], [1.35, 4.1, 8.01], [7.83, 4.94, 0.82], [7.82, 9.77, 5.26], [1.54, 5.38, 0.45], [6.6, 6.73, 1.99], [3.02, 9.12, 2.75], [8.68, 3.03, 4.41], [7.64, 7.55, 4.28], [0.24, 6.21, 2.28], [6.0, 0.18, 4.58], [0.93, 5.93, 6.63], [6.82, 9.62, 2.24], [7.03, 0.97, 6.63], [2.98, 10.62, 0.79], [0.39, 2.15, 3.56], [5.29, 3.44, 6.74], [6.4, 6.02, 8.13], [4.78, 2.16, 0.28], [4.08, 1.38, 5.37], [3.49, 5.48, 6.69], [2.2, 1.93, 2.09], [9.65, 8.97, 9.53], [3.8, 6.2, 2.59], [4.37, 3.97, 2.06]]}}, "density": {"method": "The volume that VASP's r²SCAN+rVV10 gave after the learned potential's quench.", "known_error": "It was 4% from the measured density (root mean square) in 45 oxide glasses and dense films.", "g_per_cm3": 2.4}, "thermal_conductivity": {"method": "Calculated by the harmonic theory of Allen and Feldman, in r²SCAN+rVV10 without spin, by our plane-wave PAW DFT code. That relaxed the cell's atoms again at its volume, to 0.003 eV/Å, and found its force constants by perturbation theory, at 500 eV and Γ. They were interpolated to 4×4×4 wavevectors, with the long-ranged forces of the Born charges. A mode's diffusivity sums its couplings to the others by the heat flux, and we gave that sum's delta function a Gaussian's standard deviation of 1.8 meV, which is four spacings of the lower half of the modes. The modes have Bose–Einstein statistics, and the structure is frozen at every temperature. Anharmonicity, the long free paths of sound waves, any electrons' heat and a film's interfaces are left out.", "known_error": "It usually reads low, and it failed its check on films. For about 55 bulk oxide glasses at room temperature, it gave a median 0.8 of the measured value, and 0.65 to 1.1 for eight in ten. About a quarter of those were measured as diffusivities, which we multiplied by our own heat capacities. For 19 oxide and nitride films the median was 0.8 too, but that range was 0.5 to 1.6, and it predicted the changes between one laboratory's films no better than assuming none. In–Zn and In–Ga–Zn oxides read 0.45 to 0.75, and no oxide of Hf or Zr could be checked. Other temperatures are nearly unchecked, and the cold values can be much lower still, as Si₃N₄'s was at 100 K.", "at_300_k_w_per_m_k": 0.89, "along_x_y_and_z_at_300_k_w_per_m_k": [0.826, 1.02, 0.821], "by_temperature_w_per_m_k": {"100 K": 0.407, "150 K": 0.586, "200 K": 0.718, "250 K": 0.816, "300 K": 0.89, "400 K": 0.991, "500 K": 1.05, "600 K": 1.1}}, "dielectric_response": {"method": "Perturbation theory in r²SCAN+rVV10 by our DFT code, on a shifted 2×2×2 mesh, with the ions' part from the harmonic modes at Γ. One soft mode can dominate that part in a cell.", "known_error": "These weren't themselves checked against measurements. In 356 oxide cells both constants were a median 2% above those of a method in VASP, whose static constant erred by about 25% against measured oxides. That one was 1.6 to 1.8 times too high for five of nine films with much La or Zr, and only 0.4 to 0.6 of the four highest measured constants, those of Nb₂O₅, SrTa₂O₆, LaLuO₃ and a bismuth borate.", "electronic_dielectric_constant": 2.4, "static_dielectric_constant": 5.61, "mean_born_charges_e": {"Al": 2.69, "B": 2.25, "O": -1.66}}, "run_times": ["r²SCAN+rVV10 relaxation, perturbation theory with a field and Allen–Feldman sums in our DFT code (100 atoms): 349 s on 16 vCPUs (AMD EPYC)."]}